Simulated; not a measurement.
{"formula": "Cs3FeCl5", "space_group": "I4/mcm", "property": "band gap", "method": {"name": "HSE06, without phonons or spin–orbit coupling", "program": "dft", "known_error": "In our tests on 44 magnetic insulators of 3d metals, HSE06 missed the measured gap, mostly an edge of absorption, by 0.7 eV on average, and was usually too wide."}, "notes": ["Excitations within a partly filled d shell can absorb light far below this gap.", "Coordinates of k are in the reciprocal axes of the conventional cell.", "The remaining notes are on the crystal's structure and ground state.", "r²SCAN+U+rVV10 can choose the wrong magnetic order, or give one to a crystal that really has none."], "caution": "The crystal's structure or ground state is in some doubt; see the notes after the results.", "structure": {"cell": {"a": 9.036, "c": 14.788}, "sites": [["Cs", "4a", 0, 0, 0.25], ["Cs", "8h", 0.1605, 0.6605, 0], ["Fe", "4b", 0, 0.5, 0.25], ["Cl", "4c", 0, 0, 0], ["Cl", "16l", 0.1438, 0.6438, 0.3447]], "relaxed_in": "r²SCAN+U+rVV10 (U = 2.5 eV on Fe)", "starting_structure": "a calculated one from the Alexandria database"}, "values": {"band_gap_eV": 3.63, "gap_type": "direct", "valence_top_at": "zone-boundary point k = (0.5, 0.5, 0)", "conduction_bottom_at": "zone-boundary point k = (0.5, 0.5, 0)", "least_direct_gap_eV": 3.63, "sizes_of_the_largest_moments_within_atomic_spheres_μB": {"Fe": 3.49}}, "ground_state": {"method": "r²SCAN+U+rVV10", "program": "dft", "energy_above_hull_meV_per_atom": 13, "band_gap_eV": 2.92, "magnetic_order": "ferromagnetic", "kind_of_order_is_decided_in_this_method": false}, "notes_on_the_results": {"notes": ["Both edges belong to the minority spin.", "The conduction bands are as low at Γ, to within 0.01 eV.", "The remaining notes are on the crystal's structure and ground state.", "The magnetic order is undecided, since the lowest states are too close to rank with confidence.", "The gap depends on the order: in r²SCAN+U+rVV10 and on the same k-points, another state, with opposed spins and no net moment, has a gap that is 0.05 eV wider."]}, "run_times": {"this_property": ["HSE06 single point with band energies (18 atoms, 16 k-points, bands at 3 k-points, spin-polarised): 72 s on 16 vCPUs (Intel Xeon)."]}}